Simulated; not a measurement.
{"formula": "Na14Cd2O9", "space_group": "P-3", "property": "effective masses", "method": {"name": "r²SCAN without spin–orbit coupling or phonons, as the bare bands' conductivity masses, averaged over each edge's carriers at 300 K", "program": "The DFT code and BoltzTraP2 26.3.1", "known_error": "We have no test on bands as narrow as its holes', whose masses depend strongly on the functional, and whose real carriers often hop as small polarons, while in our tests the electrons' masses of 12 semiconductors were 8% off HSE06's."}, "notes": ["A carrier's mass is the harmonic mean over directions.", "The distance to the next band is the least at one k-point, among the states within 0.1 eV of the edge.", "The remaining notes are on the crystal's structure and ground state.", "The gap of an oxide of Zn, Cd, In or tetravalent Sn in r²SCAN is often half the real one."], "values": {"electron_mass_mₑ": 0.36, "electron_density_of_states_mass_mₑ": 0.35, "effective_density_of_conduction_states_at_300_K_per_cm3": 5.2e+18, "conduction_bottom_at": "Γ", "distance_to_the_next_conduction_band_eV": 1.96, "hole_mass_mₑ": 27, "hole_masses_by_direction_mₑ": {"in the ab plane": 25, "along c": 34}, "hole_density_of_states_mass_mₑ": 25, "effective_density_of_valence_states_at_300_K_per_cm3": 3.2e+21, "valence_top_at": "Γ", "distance_to_the_next_valence_band_eV": 0.0}, "structure": {"cell": {"a": 6.728, "c": 9.374}, "sites": [["Na", "2c", 0, 0, 0.2539], ["Na", "6g", 0.0411, 0.3583, 0.0922], ["Na", "6g", 0.0609, 0.6867, 0.4094], ["Cd", "2d", "1/3", "2/3", 0.7403], ["O", "1a", 0, 0, 0], ["O", "2d", "1/3", "2/3", 0.9753], ["O", "6g", 0.0388, 0.6947, 0.6598]], "relaxed_in": "r²SCAN", "starting_structure": "a calculated one from the Materials Project"}, "ground_state": {"method": "r²SCAN", "program": "dft", "energy_above_hull_meV_per_atom": 2, "magnetic_order": "none"}, "run_times": {"this_property": ["r²SCAN single point with band energies, 6 runs (25 atoms, 24 k-points): from 9 s (bands at 30 k-points) to 34 s (bands at 320 k-points) on 16 vCPUs (AMD EPYC), summing to 1.9 min.", "BoltzTraP2, band interpolation and Boltzmann transport (25 atoms, 14 bands, 243 irreducible k-points): 15 s on 4 vCPUs (AMD EPYC).", "Together these used 32 vCPU-minutes."]}}